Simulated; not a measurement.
{"formula": "NaTl2SrBr5", "space_group": "Cmc2_1", "property": "Bader charges", "method": {"name": "r²SCAN+rVV10, with Bader's analysis of the density", "program": "our DFT code", "known_error": "In our tests on over 100 crystals, our DFT code's and VASP's mean charges of an element differed by 0.01 e in the median, and by about 0.3 e at most, in perchlorates, where our DFT code's match a calculation with all the electrons."}, "notes": ["Sites are numbered by element in the order of the structure's list, and are given only where an element's atoms differ by 0.05 e or more.", "A Bader charge is not an oxidation state: in a salt it's usually smaller, and in an alloy it also counts how the atoms share the space.", "Our own script averages the atoms' charges, and gives any maximum of the density on a bond between two like atoms of a non-metal or metalloid to those atoms.", "The values leave out spin–orbit coupling.", "The remaining notes are on the crystal's structure and ground state.", "Without spin–orbit coupling, the gap in r²SCAN+rVV10 of a halide of Tl or Pb is typically about 10% too narrow.", "With spin–orbit coupling a gap in r²SCAN+rVV10 is usually too narrow, so it needn't be nearer the real one than the gap without."], "caution": "The crystal's structure or ground state is in some doubt; see the notes after the results.", "values": {"mean_charges_e": {"Na": 0.86, "Tl": 0.7, "Sr": 1.58, "Br": -0.77}, "charges_of_unlike_sites_e": {"Br1": -0.71, "Br2": -0.77, "Br3": -0.8, "Br4": -0.76, "Br5": -0.8}, "mean_basin_volumes_Å3": {"Na": 9.8, "Tl": 32.6, "Sr": 19.5, "Br": 40.5}}, "structure": {"cell": {"a": 4.527, "b": 18.933, "c": 13.876}, "sites": [["Na", "4a", 0, 0.0292, 0], ["Tl", "4a", 0, 0.3726, 0.1602], ["Tl", "4a", 0, 0.4021, 0.7766], ["Sr", "4a", 0, 0.2836, 0.4444], ["Br", "4a", 0, 0.0081, 0.691], ["Br", "4a", 0, 0.1251, 0.4584], ["Br", "4a", 0, 0.1864, 0.0859], ["Br", "4a", 0, 0.2242, 0.7957], ["Br", "4a", 0, 0.4388, 0.396]], "relaxed_in": "r²SCAN+rVV10", "starting_structure": "a calculated one from the Alexandria database"}, "ground_state": {"method": "r²SCAN+rVV10", "program": "our DFT code", "energy_above_hull_meV_per_atom": 47, "magnetic_order": "none"}, "notes_on_the_results": {"notes": ["The remaining notes are on the crystal's structure and ground state.", "The crystal's relaxation moved far from the starting structure."]}, "run_times": {"this_property": ["Our DFT code, r²SCAN+rVV10 single point with Bader charges (18 atoms, 80 k-points): 12 s on 16 vCPUs (AMD EPYC)."]}}